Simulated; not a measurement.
{"formula": "SnO2", "space_group": "Pbcn", "property": "Seebeck coefficient against doping and temperature", "of": {"carriers": "electrons"}, "method": {"name": "Boltzmann equation at a constant relaxation time, on r²SCAN's bands with spin–orbit coupling", "program": "The DFT code and BoltzTraP2 26.3.1", "known_error": "In our only tests with gaps over 1 eV in r²SCAN, on three oxides and TiCoSb, whose gaps reach 2.2 eV, it fell short of all 14 measured coefficients, typically by a third. Our checks add no k-points between the lines that a note describes, so a value can occasionally be off by several times what they show, above all where many bands cross near an edge, as in a supercell."}, "notes": ["Each mass is that of one parabolic band with as many electrons and the same conductivity or Seebeck coefficient.", "The values without an axis are for grains of all orientations side by side.", "While one sign of carrier conducts, the coefficient depends on how the relaxation time changes with energy, and not on its length. The second set of values has scattering in proportion to the density of states, which in doped crystals missed measurements by more, nearly always falling short, and sometimes had the wrong sign.", "The highest power factor is sought among the dopings of 10¹⁷ to 10²¹ per cm³ that give the coefficient the carriers' own sign, and leave the Fermi level within 0.5 eV of the gap.", "Doping only moves the Fermi level in the static crystal's bands, which is crude at 10²¹ per cm³. Phonon drag and polarons are left out, and whether the crystal can be so doped or so heated isn't calculated.", "The remaining notes are on the crystal's structure and ground state.", "A real form can lie above another if it is made at high pressure or temperature. DFT can also misrank two forms, as r²SCAN puts rutile above anatase, and hcp Co above bcc.", "The gap of an oxide of Zn, Cd, In or tetravalent Sn in r²SCAN is often half the real one."], "caution": "Some of these results are doubtful; see the notes after them.", "values": {"net_doping_per_cm3": [1e+18, 1e+19, 1e+20, 1e+21], "seebeck_coefficient_microvolt_per_K": {"300 K": [-299, -125, -32, null], "600 K": [-389, -200, -64, null], "900 K": [-443, -250, -93, null]}, "seebeck_coefficient_with_scattering_by_density_of_states_microvolt_per_K": {"300 K": [-255, -90, -16, null], "600 K": [-340, -155, -35, null], "900 K": [-391, -201, -55, null]}, "seebeck_coefficient_by_axis_microvolt_per_K": {"a": {"300 K": [-299, -124, -32, null], "600 K": [-388, -200, -63, null], "900 K": [-442, -249, -92, null]}, "b": {"300 K": [-299, -125, -32, null], "600 K": [-389, -200, -64, null], "900 K": [-443, -250, -93, null]}, "c": {"300 K": [-299, -125, -31, null], "600 K": [-389, -200, -65, null], "900 K": [-444, -251, -95, null]}}, "conductivity_over_relaxation_time_1e18_per_ohm_m_s": {"300 K": [0.13, 1.2, 11, null], "600 K": [0.12, 1.2, 11, null], "900 K": [0.12, 1.2, 11, null]}, "conductivity_over_relaxation_time_by_axis_1e18_per_ohm_m_s": {"a": {"300 K": [0.12, 1.1, 9.9, null], "600 K": [0.11, 1.1, 9.8, null], "900 K": [0.11, 1.1, 9.6, null]}, "b": {"300 K": [0.13, 1.2, 11, null], "600 K": [0.12, 1.2, 11, null], "900 K": [0.12, 1.2, 11, null]}, "c": {"300 K": [0.13, 1.3, 12, null], "600 K": [0.13, 1.3, 11, null], "900 K": [0.12, 1.2, 11, null]}}, "fermi_level_above_the_conduction_band_bottom_eV": {"300 K": [-0.02, 0.07, 0.33, null], "600 K": [-0.1, 0.04, 0.32, null], "900 K": [-0.2, -0.01, 0.31, null]}, "conductivity_mass_in_electron_masses": {"300 K": [0.22, 0.23, 0.26, null], "600 K": [0.23, 0.24, 0.26, null], "900 K": [0.24, 0.24, 0.27, null]}, "seebeck_mass_in_electron_masses": {"300 K": [0.22, 0.22, 0.23, null], "600 K": [0.22, 0.22, 0.24, null], "900 K": [0.23, 0.23, 0.24, null]}, "highest_power_factor_over_relaxation_time_1e10_W_per_m_K2_s": {"300 K": 1.9, "600 K": 5.3, "900 K": 9.7}, "doping_at_that_power_factor_per_cm3": {"300 K": 9e+18, "600 K": 3e+19, "900 K": 5e+19}, "seebeck_coefficient_at_that_power_factor_microvolt_per_K": {"300 K": -132, "600 K": -132, "900 K": -132}, "gap_of_these_bands_eV": 1.95}, "structure": {"cell": {"a": 4.721, "b": 5.758, "c": 15.903}, "sites": [["Sn", "4c", 0, 0.0297, 0.25], ["Sn", "8d", 0.0028, 0.3476, 0.084], ["O", "8d", 0.2082, 0.3745, 0.5294], ["O", "8d", 0.2128, 0.0719, 0.3622], ["O", "8d", 0.2271, 0.3035, 0.1949]], "relaxed_in": "r²SCAN", "starting_structure": "a calculated one from the Materials Project"}, "ground_state": {"method": "r²SCAN", "program": "dft", "energy_above_hull_meV_per_atom": 11, "magnetic_order": "none"}, "notes_on_the_results": {"notes": ["The bands have a gap of 1.95 eV, against a gap of 1.95 eV without spin–orbit coupling.", "The sums count the calculated bands' states within 1.2 eV of the band edges, with BoltzTraP2's limit on the Fermi function's argument (fd._FD_XMAX) set to 60. For the second set, our script finds the mean squared velocity at each energy in bins of 0.005 meV, on up to eight randomly shifted k-meshes.", "BoltzTraP2 interpolated the bands from 360 k-points that symmetry leaves distinct, and misses further points near the edges by about 1 meV. The crystal's lattice planes lie up to 15.9 Å apart, so each k-point near a band edge was put on a line of 16 across the zone, at right angles to those planes. As a check, the sums were repeated with lines of half as many, and with a Fourier series that is smoother from one line to the next, each time with other random shifts. That changes the given tables of Seebeck coefficients and conductivities by 3% or less, with a coefficient's size taken as at least 86 μV/K and at most 500.", "A null Seebeck coefficient at one doping is where the Fermi level would lie over 0.5 eV beyond the gap, which wasn't calculated.", "The remaining notes are on the crystal's structure and ground state.", "The crystal lies 11 meV per atom above another structure of this formula, one from the Materials Project in space group P4_2/mnm."]}, "run_times": {"this_property": ["r²SCAN+SOC single point with band energies, 3 runs (36 atoms, 24 k-points): from 45 s (bands at 27 k-points) to 68 s (bands at 50 k-points) on 16 vCPUs (AMD EPYC), summing to 2.8 min.", "r²SCAN+SOC single point with band energies, 3 runs (36 atoms, 24 k-points): from 3.6 min to 4.0 min (both of those: bands at 94 k-points) on 16 vCPUs (Intel Xeon), summing to 11 min.", "BoltzTraP2, band interpolation and Boltzmann transport, 3 runs (36 atoms, 28 bands): from 19 s (194 irreducible k-points) to 32 s (360 irreducible k-points) on 4 vCPUs (AMD EPYC), summing to 78 s.", "Together these used 3.8 vCPU-hours."]}}